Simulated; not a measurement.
{"formula": "Cu2MgGeSe4", "space_group": "I-42m", "property": "surface energy and band edges", "of": {"face": "(1 1 0)", "terminations": ["Se, with 2 Cu at 0.12 Å beneath it as cut", "MgGeSe2, with Se at 1.91 Å beneath it as cut"]}, "method": {"name": "r²SCAN on a slab, with HSE06 for the band edges that are marked so", "program": "dft", "known_error": "In our tests on ten faces, ionisation energies were on average 0.4 eV off in HSE06 and 0.8 in r²SCAN, and up to 1.1 and 1.7 too low (MgO), and seven faces' affinities 0.3 and 0.4 eV off on average, and up to 0.9 and 1.2; the surface energy is untested."}, "notes": ["The band edges given are the crystal's own.", "Broken Ge–Se bonds may be left dangling, and a face that rebonds can have a far lower energy and other band edges.", "The surface stress is rough: in our test on one face of a metal, it went from 0.8 to 1.9 N/m with the mesh and the thickness.", "The cut breaks 4.5 Cu–Se (2.41 Å), 2.2 Ge–Se (2.40 Å) and 2.2 Mg–Se (2.59 Å) bonds per nm², for the two new faces together.", "The slab's two sides differ, so its energy and stress are their means, and any pair of numbers is in the order of the terminations.", "The slab is bare and stoichiometric. A learned potential (PET-OMat) chose its cut and starting positions, from which r²SCAN relaxed it, with its middle held. A reconstruction may have been missed.", "The remaining notes are on the crystal's structure and ground state.", "r²SCAN puts Cu's and Ag's filled d levels too high, so such a compound's gap is typically 0.6 to 1.1 eV too narrow, and can close."], "caution": "Some of these results are doubtful; see the notes after them.", "values": {"mean_surface_energy_J_per_m2": 0.53, "ionisation_energy_eV": [5.71, 5.29], "electron_affinity_eV": [5.25, 4.83], "ionisation_energy_hse06_eV": [6.27, 5.65], "electron_affinity_hse06_eV": [5.05, 4.43], "work_function_eV": [5.66, 5.25], "mean_tensile_surface_stress_averaged_over_directions_N_per_m": 0.5, "outer_atoms_move_out_from_slab_middle_A": [{"Se": 0.19}, {"Ge": 0.21, "Se": 0.12, "Mg": -0.54}]}, "structure": {"cell": {"a": 5.72, "c": 11.06}, "sites": [["Cu", "4d", 0, 0.5, 0.25], ["Mg", "2a", 0, 0, 0], ["Ge", "2b", 0, 0, 0.5], ["Se", "8i", 0.2357, 0.2357, 0.3678]], "relaxed_in": "r²SCAN", "starting_structure": "a calculated one, made by putting other elements into a structure from the Materials Project or the Crystallography Open Database and relaxing it with the learned potential PET-OMat", "slab": {"atoms": 40, "thickness_A": 20.2, "surface_cell": {"a": 6.85, "b": 6.85, "gamma": 107.6}}}, "ground_state": {"method": "r²SCAN", "program": "dft", "energy_above_hull_meV_per_atom": 18, "magnetic_order": "none"}, "notes_on_the_results": {"notes": ["The slab has no gap, because its faces have states of their own or charge passes between them. Moments or a larger reconstruction could open a gap and lower the energy.", "HSE06 was run on a mesh that is coarse for a slab with no gap, so its band edges are less sure."]}, "run_times": {"this_property": ["The learned potential PET-OMat, first guess at the structure, which DFT may not use (8 atoms): 10 s on 4 vCPUs (AMD EPYC).", "The learned potential PET-OMat, screening and relaxations of candidate slabs, 4 runs (at most 128 atoms): from 47 s (1 face) to 3.7 min (13 faces) on 16 vCPUs (Intel Xeon), summing to 6.7 min.", "r²SCAN relaxation in a fixed cell (24 atoms, 16 k-points, cell with vacuum, 5 steps): 69 s on 4 vCPUs (Intel Xeon 6975P-C).", "r²SCAN single point, 2 runs: 18 s (8 atoms, 175 k-points) and 38 s (24 atoms, 25 k-points, cell with vacuum) on 4 vCPUs.", "r²SCAN relaxation in a fixed cell, 10 runs (cell with vacuum): from 26 s (32 atoms, 16 k-points, 2 steps) to 3.9 min (64 atoms, 12 k-points, 7 steps) on 16 vCPUs (AMD EPYC), summing to 12 min.", "r²SCAN single point, 23 runs: from 16 s (48 atoms, 6 k-points, cell with vacuum) to 4.1 min (64 atoms, 48 k-points, cell with vacuum) on 16 vCPUs (AMD EPYC), summing to 32 min.", "r²SCAN single point, 10 runs: from 17 s (24 atoms, 9 k-points, cell with vacuum) to 3.1 min (8 atoms, 1,120 k-points) on 4 vCPUs (AMD EPYC), summing to 11 min.", "r²SCAN single point with band energies, 4 runs (cell with vacuum): from 41 s (32 atoms, 25 k-points, bands at 28 k-points) to 3.1 min (64 atoms, 15 k-points, bands at 17 k-points) on 16 vCPUs (AMD EPYC), summing to 7.3 min.", "r²SCAN single point with band energies, 2 runs (8 atoms, bands at 1 k-point): 7 s (75 k-points) and 9 s (5×5×5 k-mesh) on 4 vCPUs (AMD EPYC).", "HSE06 single point with band energies (8 atoms, 75 k-points, bands at 1 k-point): 19 s on 16 vCPUs (AMD EPYC).", "HSE06 single point, 5 runs (cell with vacuum): from 58 s (24 atoms, 9 k-points) to 5.0 min (48 atoms, 6 k-points) on 16 vCPUs (AMD EPYC), summing to 12 min.", "Together these used 20 vCPU-hours.", "These runs were for 7 cuts of its faces together."]}}